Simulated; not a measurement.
{"fragment": "H", "formula": "H", "covered_by": "H*, 18 in the cell, or 16.7 a nm²", "face": "RuAl(100)", "about": "Part of a network of reactions for the thermal atomic layer deposition of RuAl on itself. The slab was cut from the crystal at rev-vdW-DF2's lattice (a = 2.993 Å), and is 8.8 Å thick, with its lowest 57% of atoms held and Al outermost. In rev-vdW-DF2 it had the lowest surface energy of 8 endings of 5 low-index faces that aren't polar, each in its smallest cell, at chemical potentials midway between those of the film's equilibria with its two neighbouring solids. In rev-vdW-DF2's tests of this slab with Cl, CO and an adatom, a finer k-mesh than the energies' moved an energy of adsorption by up to 0.02 eV (0.9%), a wider cell (where the site was the same) by 0.02 eV (0.9%), and more held layers by 0.02 eV (1.2%), where the percentages are of those energies' mean size.", "method": "Plane-wave PAW DFT in our DFT code. rev-vdW-DF2 made the structures and vibrations, from starts that learned potentials proposed, and r²SCAN+rVV10, optB88-vdW and RPBE are single points on those structures. optB88-vdW is close kin to rev-vdW-DF2, so their agreement shows little. RPBE has no dispersion, so it binds large fragments too weakly, to the slab and to each other. A star marks what is adsorbed. Energies are electronic, with no zero-point energy unless they say so. PET-MAD ran with D3 dispersion. The slab is Al48Ru36, with its lowest 48 atoms held, in a cell of 1.07 nm² by 25 Å, with a dipole correction. Its k-mesh is 2×2 shifted for structures and 3×3 for energies, which are extrapolated from a Gaussian smearing of 0.2 eV. Each energy had a search for lower electronic states. rev-vdW-DF2's also tested for a magnet, and the other methods have spin only where it found one. In a bond or a structure the slab's atoms are marked (s) and the layer's (l), and z is from the slab's highest atom under the layer alone. Atoms count as bonded within 1.22 times the sum of their covalent radii plus 0.1 Å, and hollows of different stacking aren't told apart. Wavenumbers are with the slab held still, so by the reduced mass the stretch of a bond to one of its atoms is too low, by up to about half where that atom is much the lighter. The layer is held still too, so the stretch of a heavy atom's bond to one of its light atoms can be several times too low. The layer's copies are spectators, and whatever the equation names is added to them. Every structure has that same count, which stay whole on the slab but are arranged anew, and its energy is taken against the layer alone, as its own search arranged it, which needn't be the lowest way. What is added can squeeze the spectators into the rest of a small cell, which can cost more than on a wide face at this coverage. Only a metal atom that is added, bare or in a complex, may bond to spectators, and not if one of its ligands is their like. Any other bond to one counts as another species, and so as another step. Whether such a layer would form, or last at a process's temperature, isn't tested here.", "the_layer_alone_in_rev-vdW-DF2": {"copies_by_their_bonds": {"H to 1 Ru": 10, "H to 1 Al": 8}}, "known_errors": ["Against 9 binding energies of H, O and small molecules on Ru, Rh and Ir, derived from measurements, the mean absolute error was 0.33 eV (29% of the mean size) in rev-vdW-DF2, 0.49 (43%) in r²SCAN+rVV10, 0.33 (29%) in optB88-vdW and 0.29 (25%) in RPBE. In rev-vdW-DF2, all of them were too strong. RPBE's error is mostly that of NH₃ and two alkanes, which it binds too weakly or not at all. In rev-vdW-DF2, 7 differences between them of over 0.2 eV (0.61 on average) were 25% off, and 100% had the right sign. So rev-vdW-DF2 missed our pass mark (0.2 eV and 25%, with differences under 50% off and 85% right in sign). Trends between faces are barely tested. No measured case had a halogen, a precursor or a large ligand, or was on Mo or a compound.", "That check is of clean faces. Among spectators only two values were checked, water's binding among O on Ru and CO's barrier to burning among O on Rh (with 0.44 of a layer, against the measured 0.5), and the mean absolute error was 0.18 eV (20% of the mean size) in rev-vdW-DF2, 0.33 (37%) in r²SCAN+rVV10, 0.18 (21%) in optB88-vdW and 0.27 (30%) in RPBE. These are too few for a pass.", "A lower arrangement may exist. A fragment that is no step's reactant has seldom had such a start.", "Of 161 random states and tops on covered faces, a search twice as long from another seed found one lower by over 0.1 eV for 29 (18%), by 1.12 eV at most, and only a higher one for 25. It found one for 1 of the 2 that had none.", "In 14 random cases with no spin in the narrower cells, VASP's r²SCAN+rVV10 gave the saddles' heights over their two ends within 0.008 eV of this program's on average (1.0% of their mean size), and 0.04 eV at worst."], "search": "The learned potential PET-MAD relaxed 68 starts, and then 48 changes to the lowest. One more had DFT's state on the clean face, held while the spectators settled. Some were set aside, as it bonded to a spectator (5 starts). Another learned potential relaxed the lowest again. DFT relaxed 6 of the proposed structures.", "reaction": "0.5 H2(g) → H*", "its_energy_eV": {"covered": {"rev-vdW-DF2": -0.27, "r²SCAN+rVV10": -0.46, "optB88-vdW": -0.2, "RPBE": -0.15, "range": "0.31 eV, 115% of their mean size (0.26 eV without RPBE)", "signs": "agree"}, "clean": {"rev-vdW-DF2": -0.19, "r²SCAN+rVV10": -0.1, "optB88-vdW": -0.25, "RPBE": -0.16}}, "rise_from_the_clean_face_eV": {"rev-vdW-DF2": -0.07, "r²SCAN+rVV10": -0.36, "optB88-vdW": 0.04, "RPBE": 0.02, "range": "0.40 eV, 327% of their mean size (0.40 eV without RPBE)", "signs": "differ"}, "in_rev-vdW-DF2": {"bonded": "H to 1 Al", "bonded_on_the_clean_face": "H to 1 Al", "bonds_to_the_slab_Å": {"H1–Al(s)": [1.6]}, "bader_charge_e": -0.72, "work_function_eV": {"the_layer_alone": 5.74, "with_it": 5.68}, "wavenumbers_cm-1": "553 566 1781", "to_the_nearest_spectators_Å": ["H1–H(l) 2.45", "H1–H(l) 2.52", "H1–H(l) 2.53"], "structure_Å": "H1 0.00 0.00 1.57; Al(s) -0.13 -0.03 -0.03; H(l) 2.00 0.41 0.21; H(l) -0.36 2.09 0.20; H(l) 0.48 -2.07 0.20"}, "run_times": ["a search for a fragment's layers with the learned potential PET-MAD (109 atoms): 948 s on 16 vCPUs (AMD EPYC).", "anneals by molecular dynamics, and relaxations with a learned potential, and not DFT (102 atoms): 107 s on one shared H100.", "relaxations with a learned potential, and not DFT, 2 runs (102 to 103 atoms): 1 s each on one shared H100.", "rev-vdW-DF2 relaxation of a slab in our DFT code, 11 runs (102 to 103 atoms): 36 to 159 s each on 16 vCPUs (AMD EPYC, Intel Xeon).", "rev-vdW-DF2 single point on a slab in our DFT code, with a search for lower electronic states, 4 runs (102 to 103 atoms): 15 to 287 s each on 16 vCPUs (AMD EPYC).", "a search for a fragment's poses with the learned potential PET-MAD (85 atoms): 38 s on 16 vCPUs (AMD EPYC).", "a search for a fragment's poses among spectators with the learned potential PET-MAD (103 atoms): 256 s on 16 vCPUs (Intel Xeon).", "a search for spectators' places around a held fragment with the learned potential PET-MAD (103 atoms): 77 s on 16 vCPUs (AMD EPYC).", "r²SCAN+rVV10 single point on a slab in our DFT code, with a search for lower electronic states, 2 runs (102 to 103 atoms): 146 to 147 s each on 16 vCPUs (AMD EPYC).", "optB88-vdW single point on a slab in our DFT code, with a search for lower electronic states, 2 runs (102 to 103 atoms): 50 to 51 s each on 16 vCPUs (AMD EPYC, Intel Xeon).", "RPBE single point on a slab in our DFT code, with a search for lower electronic states, 2 runs (102 to 103 atoms): 24 to 38 s each on 16 vCPUs (AMD EPYC, Intel Xeon).", "rev-vdW-DF2 force constants of an adsorbate by finite differences in our DFT code (103 atoms): 131 s on 16 vCPUs (Intel Xeon)."]}